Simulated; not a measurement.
{"material": "VB₂ on Si(111)", "family": "metallic compounds on silicon and germanium", "design": {"semiconductor": "Si", "face": "(111)", "contact": "VB2"}, "name": "VB₂ on Si(111)", "semiconductor": "Si", "semiconductor_face": "(111)", "contact": "VB2", "contact_structure": "relaxed from COD 2107290", "contact_space_group": "P6/mmm", "spin": "none, so any magnetic order is left out", "terminating_element": null, "segregated_element": null, "method": "Periodic cells of alternating semiconductor and contact, each with two interfaces and its own orientation of the contact, which takes the strain. The learned potential PET-MAD chose each cell's endings and arrangement. Our DFT code then relaxed all but the semiconductor's middle in r²SCAN (PAW, 480 eV). A barrier joins r²SCAN's Fermi level to the bulk's HSE06 band edges through the electrostatic potential in that middle, with spin–orbit coupling in the valence edge. It and the interface energy are means of the cell's two interfaces. The interface energy is against the bulk semiconductor and the strained contact, whose strain energy is the learned potential's, at the chemical potentials given, which are in the middle of any range that is left free, and against the pure element for any added atoms. That with no reservoir has each cell at the potentials that favour it least, of those that the two crystals allow. A relaxation has settled once its forces are under 0.12 eV/Å and the next step promises under 0.03 eV, or once they are under 0.35 eV/Å and two steps have gained under 0.03 eV.", "check_against_measurements": {"summary": "This method failed its comparison with measurements on such contacts. Against published barriers of 12 compound contacts on Si and Ge, half of them sputtered nitrides and most with one reading, it was 0.30 eV off (root mean square). The difference between two contacts was 0.36 eV off, which is worse than the 0.26 eV of predicting none, and had the right sign in only 7 of 18 pairs that differ by 0.2 eV or more. Three of the nitrides, including the worst miss, had an amorphous layer at the interface, which the calculation lacks, but it fails without them too. SiGe and interface energies are unchecked. So these values are this method's, and aren't known to be a real contact's.", "properties": {}}, "notes": ["every interface is clean and at 0 K; the search lets the outer 3 to 4 Å of each crystal mix, which for a reactive metal can take up most or all of the contact, as that may be only 11 Å thick", "the search is short and can miss the lowest arrangement, and the barriers have no image lowering or band bending", "the k-mesh is shifted to leave out the zone's centre, so states at a band's very edge aren't sampled; a negative barrier means that the Fermi level lies in the band, and its size is rough", "VASP supplied the band edges' small steps from the k-mesh to the true extrema, and the spin–orbit shift"], "electron_barrier_eV": 0.76, "hole_barrier_eV": 0.36, "hse06_band_gap_eV": 1.12, "interface_energy_J_per_m2": 1.52, "interface_energy_with_no_reservoir_J_per_m2": 2.78, "values_are": "means over the cells", "cells_without_a_result": 0, "barrier_standard_error_eV": 0.1, "barrier_standard_error_is": "from the 0.14 eV by which such a contact's cells usually scatter", "chemical_potentials_against_the_elements_eV": {"Si": 0.0, "V": -1.16, "B": -0.58}, "cells": [{"contact_face": "(0001)", "contact_strains_percent": [-1.6, -1.6], "area_angstrom2": 89.7, "formula": "B96Si106V60", "electron_barrier_eV": 0.73, "hole_barrier_eV": 0.39, "interface_energy_J_per_m2": 1.49, "k_mesh": [4, 4, 1], "largest_force_eV_per_angstrom": 0.111, "relaxation_settled": true, "thickest_mixed_layer_angstrom": 0.0, "contact_atoms": 156, "contact_atoms_over_3.6_angstrom_from_the_semiconductors": 105, "structure_from_the_learned_potential": {"lattice_angstrom": [[-1.923, 9.993, 0.0], [-7.693, -6.662, 0.0], [-1.389, -2.698, 36.896]], "species": ["V", "V", "V", "V", "V", "V", "V", "V", "V", "V", "V", "V", "B", "B", "B", "B", "B", "B", "B", "B", "B", "B", "B", "B", "B", "B", "B", "B", "B", "B", "B", "B", "B", "B", "B", "B", "V", "V", "V", "V", "V", "V", "V", "V", "V", "V", "V", "V", "Si", "Si", "Si", "Si", "Si", "Si", "Si", "Si", "Si", "Si", "Si", "Si", "Si", "Si", "Si", "Si", "Si", "Si", "Si", "Si", "Si", "Si", "Si", "Si", "Si", "Si", "Si", "Si", "Si", "Si", "Si", "Si", "Si", "Si", "Si", "Si", "Si", "Si", "Si", "Si", "Si", "Si", "Si", "Si", "Si", "Si", "Si", "Si", "Si", "Si", "Si", "Si", "Si", "Si", "Si", "Si", "Si", "Si", "Si", "Si", "Si", "Si", "Si", "Si", "Si", "Si", "Si", "Si", "Si", "Si", "Si", "Si", "Si", "Si", "Si", "Si", "Si", "Si", "Si", "Si", "Si", "Si", "Si", "Si", "Si", "Si", "Si", "Si", "Si", "Si", "Si", "Si", "Si", "Si", "Si", "Si", "Si", "Si", "Si", "Si", "Si", "Si", "Si", "Si", "Si", "Si", "V", "V", "V", "V", "V", "V", "V", "V", "V", "V", "V", "V", "B", "B", "B", "B", "B", "B", "B", "B", "B", "B", "B", "B", "B", "B", "B", "B", "B", "B", "B", "B", "B", "B", "B", "B", "V", "V", "V", "V", "V", "V", "V", "V", "V", "V", "V", "V", "B", "B", "B", "B", "B", "B", "B", "B", "B", "B", "B", "B", "B", "B", "B", "B", "B", "B", "B", "B", "B", "B", "B", "B", "V", "V", "V", "V", "V", "V", "V", "V", "V", "V", "V", "V", "B", "B", "B", "B", "B", "B", "B", "B", "B", "B", "B", "B", "B", "B", "B", "B", "B", "B", "B", "B", "B", "B", "B", "B"], "cartesian_positions_angstrom": [[-4.137, 6.715, -15.467], [-4.144, -1.054, -15.454], [-5.112, -3.839, -15.457], [-5.104, 3.931, -15.461], [-1.255, -0.498, -15.428], [-7.032, -1.614, -15.436], [-8.945, 0.611, -15.432], [-7.992, 3.382, -15.431], [-2.21, 4.49, -15.448], [-3.177, 1.714, -15.433], [-7.991, -4.395, -15.422], [-6.067, 1.16, -15.429], [-3.824, -2.724, -13.968], [-2.539, -1.614, -13.916], [-5.434, -2.173, -13.916], [-2.854, 7.83, -13.905], [-3.813, 5.045, -13.959], [-6.707, 4.494, -13.921], [-5.423, 5.604, -13.947], [-6.715, -3.286, -13.888], [-2.864, 0.056, -13.886], [-2.531, 6.166, -13.903], [-4.466, 0.606, -13.882], [-5.75, -0.503, -13.879], [-7.676, -6.053, -13.852], [-6.393, -4.941, -13.863], [-4.781, 2.266, -13.898], [-7.668, 1.72, -13.865], [-1.892, 2.823, -13.874], [-3.492, 3.374, -13.903], [-9.27, 2.28, -13.853], [-8.622, -1.053, -13.87], [-7.347, 0.059, -13.865], [-1.58, 1.161, -13.828], [-6.382, 2.822, -13.876], [-8.308, -2.73, -13.858], [-4.142, -1.1, -12.548], [-4.155, 6.694, -12.548], [-5.061, -3.812, -12.507], [-1.294, -0.546, -12.438], [-7.018, -1.624, -12.474], [-5.08, 3.963, -12.545], [-2.244, 4.508, -12.519], [-7.963, 3.407, -12.473], [-8.958, 0.625, -12.426], [-3.2, 1.729, -12.423], [-7.989, -4.384, -12.346], [-6.053, 1.158, -12.382], [-3.768, -2.599, -10.649], [-3.679, 5.14, -10.652], [-3.07, 7.648, -10.585], [-6.552, -3.215, -10.594], [-3.819, 0.151, -10.58], [-6.085, 4.927, -10.534], [-7.623, -6.509, -10.556], [-4.8, 2.539, -10.578], [-2.069, 3.084, -10.549], [-7.612, -0.31, -10.549], [-7.408, 2.095, -10.525], [-3.836, -2.236, -7.574], [-5.772, 3.345, -8.449], [-3.731, 6.729, -8.385], [-5.849, -3.31, -8.312], [-3.844, 0.028, -8.243], [-9.596, 3.37, -8.221], [-7.652, -0.034, -8.223], [-1.942, 3.297, -8.219], [-1.86, 7.795, -7.449], [-7.671, 4.467, -7.483], [-1.922, 1.1, -7.434], [-5.763, 1.149, -7.452], [-3.856, 4.472, -7.497], [-7.72, -2.24, -7.42], [-7.693, -2.221, -5.104], [-1.923, 7.773, -5.104], [-5.77, 1.11, -5.104], [-7.693, 4.442, -5.104], [-1.923, 1.11, -5.104], [-3.846, 4.442, -5.104], [-3.846, -2.221, -5.104], [-5.77, -1.11, -4.318], [-7.693, 2.221, -4.318], [-3.846, 2.221, -4.318], [-5.77, 5.552, -4.318], [-7.693, -4.442, -4.318], [-1.923, 5.552, -4.318], [-1.923, -1.11, -4.318], [-5.77, -1.11, -1.963], [-7.693, 2.221, -1.963], [-3.846, 2.221, -1.963], [-5.77, 5.552, -1.963], [-7.693, -4.442, -1.963], [-1.923, 5.552, -1.963], [-1.923, -1.11, -1.963], [-3.846, 0.0, -1.178], [-5.77, 3.331, -1.178], [-1.923, 3.331, -1.178], [-3.846, 6.662, -1.178], [-5.77, -3.331, -1.178], [-7.693, 0.0, -1.178], [-1.923, 9.993, -1.178], [-3.846, 0.0, 1.178], [-5.77, 3.331, 1.178], [-1.923, 3.331, 1.178], [-3.846, 6.662, 1.178], [-5.77, -3.331, 1.178], [-7.693, 0.0, 1.178], [-1.923, 9.993, 1.178], [-1.923, 1.11, 1.963], [-3.846, 4.442, 1.963], [-7.693, -2.221, 1.963], [-1.923, 7.773, 1.963], [-3.846, -2.221, 1.963], [-5.77, 1.11, 1.963], [-7.693, 4.442, 1.963], [-1.923, 1.11, 4.318], [-3.846, 4.442, 4.318], [-7.693, -2.221, 4.318], [-1.923, 7.773, 4.318], [-3.846, -2.221, 4.318], [-5.77, 1.11, 4.318], [-7.693, 4.442, 4.318], [-7.693, -4.442, 5.104], [-1.923, 5.552, 5.104], [-5.77, -1.11, 5.104], [-7.693, 2.221, 5.104], [-1.923, -1.11, 5.104], [-3.846, 2.221, 5.104], [-5.77, 5.552, 5.104], [-3.842, 2.195, 7.399], [-7.692, -4.406, 7.433], [-1.906, -1.128, 7.431], [-5.748, -1.114, 7.468], [-1.943, 5.526, 7.481], [-5.779, 5.552, 7.572], [-7.721, 2.212, 7.521], [-3.801, 0.001, 8.214], [-1.962, 3.29, 8.24], [-7.693, -0.046, 8.228], [-0.038, 0.057, 8.26], [-5.744, 3.26, 8.274], [-5.814, -3.28, 8.399], [-3.806, 6.663, 8.389], [-3.444, -0.202, 10.524], [-2.478, 3.14, 10.536], [-7.839, -5.952, 10.54], [-5.26, 2.705, 10.522], [-3.583, 7.691, 10.55], [-7.979, 2.11, 10.618], [-7.741, -0.238, 10.56], [-6.832, -3.247, 10.577], [-7.259, 4.629, 10.631], [-4.098, 5.049, 10.636], [-4.229, -2.556, 10.65], [-3.654, 1.78, 12.354], [-1.68, -0.448, 12.375], [-1.681, 7.359, 12.412], [-0.713, 2.375, 12.38], [-6.503, 1.266, 12.43], [-8.418, 3.469, 12.548], [-5.574, 4.077, 12.502], [-2.646, 4.576, 12.522], [-7.431, -1.573, 12.484], [-4.584, 6.725, 12.52], [-4.586, -1.008, 12.523], [-5.483, -3.745, 12.539], [-2.014, 1.237, 13.819], [-2.015, 9.009, 13.87], [-4.895, 0.687, 13.86], [-3.93, 3.45, 13.866], [-7.776, 0.13, 13.87], [-3.289, 0.131, 13.86], [-8.1, 1.788, 13.895], [-5.213, 2.352, 13.878], [-0.421, 0.687, 13.882], [-1.354, 5.681, 13.871], [-2.33, 2.892, 13.864], [-3.287, 7.9, 13.88], [-2.962, -1.534, 13.874], [-6.815, 2.902, 13.9], [-6.179, -0.423, 13.88], [-2.957, 6.237, 13.891], [-6.826, -4.863, 13.902], [-1.044, 4.005, 13.88], [-7.138, -3.208, 13.914], [-5.853, -2.094, 13.925], [-4.243, 5.115, 13.944], [-7.141, 4.574, 13.962], [-5.85, 5.68, 13.958], [-4.243, -2.642, 13.956], [-3.608, 1.789, 15.42], [-1.689, -0.425, 15.426], [-1.686, 7.345, 15.433], [-6.494, 1.237, 15.433], [-0.732, 2.344, 15.435], [-8.425, 3.456, 15.453], [-2.642, 4.564, 15.444], [-7.458, -1.537, 15.444], [-4.569, -0.975, 15.448], [-5.53, 4.007, 15.458], [-4.564, 6.792, 15.459], [-5.537, -3.758, 15.468], [-7.137, 4.568, 16.943], [-6.174, -0.426, 16.931], [-7.139, -3.202, 16.937], [-0.408, 0.682, 16.93], [-3.288, 7.902, 16.932], [-8.098, 1.792, 16.931], [-1.365, 5.68, 16.931], [-2.328, 2.902, 16.927], [-3.288, 0.129, 16.927], [-4.249, -2.645, 16.943], [-4.247, 5.124, 16.94], [-5.21, 2.346, 16.929], [-5.851, 5.68, 16.946], [-4.89, 0.684, 16.928], [-5.854, -2.09, 16.94], [-6.819, -4.87, 16.938], [-2.009, 9.01, 16.93], [-6.816, 2.901, 16.935], [-7.776, 0.128, 16.93], [-1.046, 4.014, 16.932], [-2.008, 1.237, 16.923], [-2.967, -1.534, 16.934], [-2.965, 6.235, 16.936], [-3.927, 3.456, 16.931], [-5.534, -3.756, 18.451], [-6.494, 1.236, 18.443], [-7.458, -1.537, 18.454], [-0.728, 2.348, 18.447], [-1.687, -0.428, 18.45], [-8.421, 3.457, 18.449], [-1.687, 7.344, 18.448], [-2.645, 4.569, 18.453], [-3.607, 1.792, 18.441], [-4.569, -0.981, 18.454], [-4.568, 6.793, 18.455], [-5.53, 4.013, 18.447], [-7.136, 4.571, 19.954], [-6.172, -0.428, 19.964], [-7.137, -3.202, 19.966], [-0.407, 0.683, 19.965], [-3.288, 7.901, 19.972], [-8.099, 1.791, 19.959], [-1.366, 5.681, 19.97], [-2.325, 2.905, 19.966], [-3.286, 0.127, 19.968], [-4.248, -2.645, 19.967], [-4.246, 5.128, 19.964], [-5.208, 2.347, 19.953], [-5.851, 5.683, 19.96], [-4.888, 0.682, 19.961], [-5.853, -2.091, 19.966], [-6.818, -4.868, 19.961], [-2.009, 9.009, 19.967], [-6.814, 2.903, 19.952], [-7.777, 0.126, 19.965], [-1.045, 4.015, 19.969], [-2.005, 1.238, 19.967], [-2.966, -1.537, 19.973], [-2.966, 6.237, 19.972], [-3.924, 3.46, 19.96]]}, "structure_relaxed_in_r2scan": {"lattice_angstrom": [[-1.923, 9.993, 0.0], [-7.693, -6.662, 0.0], [-1.394, -2.715, 36.985]], "species": ["V", "V", "V", "V", "V", "V", "V", "V", "V", "V", "V", "V", "B", "B", "B", "B", "B", "B", "B", "B", "B", "B", "B", "B", "B", "B", "B", "B", "B", "B", "B", "B", "B", "B", "B", "B", "V", "V", "V", "V", "V", "V", "V", "V", "V", "V", "V", "V", "Si", "Si", "Si", "Si", "Si", "Si", "Si", "Si", "Si", "Si", "Si", "Si", "Si", "Si", "Si", "Si", "Si", "Si", "Si", "Si", "Si", "Si", "Si", "Si", "Si", "Si", "Si", "Si", "Si", "Si", "Si", "Si", "Si", "Si", "Si", "Si", "Si", "Si", "Si", "Si", "Si", "Si", "Si", "Si", "Si", "Si", "Si", "Si", "Si", "Si", "Si", "Si", "Si", "Si", "Si", "Si", "Si", "Si", "Si", "Si", "Si", "Si", "Si", "Si", "Si", "Si", "Si", "Si", "Si", "Si", "Si", "Si", "Si", "Si", "Si", "Si", "Si", "Si", "Si", "Si", "Si", "Si", "Si", "Si", "Si", "Si", "Si", "Si", "Si", "Si", "Si", "Si", "Si", "Si", "Si", "Si", "Si", "Si", "Si", "Si", "Si", "Si", "Si", "Si", "Si", "Si", "V", "V", "V", "V", "V", "V", "V", "V", "V", "V", "V", "V", "B", "B", "B", "B", "B", "B", "B", "B", "B", "B", "B", "B", "B", "B", "B", "B", "B", "B", "B", "B", "B", "B", "B", "B", "V", "V", "V", "V", "V", "V", "V", "V", "V", "V", "V", "V", "B", "B", "B", "B", "B", "B", "B", "B", "B", "B", "B", "B", "B", "B", "B", "B", "B", "B", "B", "B", "B", "B", "B", "B", "V", "V", "V", "V", "V", "V", "V", "V", "V", "V", "V", "V", "B", "B", "B", "B", "B", "B", "B", "B", "B", "B", "B", "B", "B", "B", "B", "B", "B", "B", "B", "B", "B", "B", "B", "B"], "cartesian_positions_angstrom": [[-4.136, 6.728, -15.507], [-4.143, -1.039, -15.496], [-5.105, -3.825, -15.488], [-5.101, 3.945, -15.488], [-1.253, -0.484, -15.469], [-7.027, -1.598, -15.469], [-8.941, 0.621, -15.468], [-7.984, 3.396, -15.462], [-2.203, 4.507, -15.487], [-3.176, 1.728, -15.469], [-7.99, -4.382, -15.46], [-6.068, 1.174, -15.462], [-3.821, -2.707, -13.995], [-2.533, -1.598, -13.954], [-5.43, -2.156, -13.951], [-2.849, 7.841, -13.947], [-3.806, 5.057, -13.985], [-6.702, 4.504, -13.927], [-5.419, 5.616, -13.974], [-6.704, -3.275, -13.922], [-2.86, 0.073, -13.913], [-2.522, 6.175, -13.936], [-4.466, 0.63, -13.911], [-5.748, -0.487, -13.899], [-7.67, -6.044, -13.901], [-6.386, -4.93, -13.891], [-4.781, 2.285, -13.914], [-7.665, 1.728, -13.892], [-1.889, 2.834, -13.908], [-3.491, 3.388, -13.939], [-9.267, 2.286, -13.901], [-8.616, -1.044, -13.898], [-7.346, 0.068, -13.888], [-1.577, 1.172, -13.858], [-6.382, 2.834, -13.895], [-8.3, -2.722, -13.899], [-4.135, -1.062, -12.576], [-4.138, 6.711, -12.583], [-5.054, -3.786, -12.528], [-1.272, -0.533, -12.475], [-7.022, -1.633, -12.483], [-5.065, 3.991, -12.536], [-2.228, 4.499, -12.544], [-7.995, 3.402, -12.494], [-8.954, 0.625, -12.431], [-3.202, 1.753, -12.436], [-7.978, -4.391, -12.369], [-6.062, 1.161, -12.366], [-3.681, -2.458, -10.684], [-3.542, 5.266, -10.652], [-3.122, 7.74, -10.573], [-6.504, -3.227, -10.612], [-4.011, 0.246, -10.577], [-5.982, 5.103, -10.492], [-7.692, -6.293, -10.585], [-4.956, 2.561, -10.576], [-1.946, 3.052, -10.582], [-7.57, -0.325, -10.552], [-7.591, 2.096, -10.496], [-3.812, -2.262, -7.548], [-5.754, 3.329, -8.399], [-3.748, 6.666, -8.377], [-5.823, -3.334, -8.311], [-3.847, 0.006, -8.238], [-9.577, 3.36, -8.253], [-7.645, -0.035, -8.226], [-1.926, 3.286, -8.235], [-1.875, 7.776, -7.467], [-7.656, 4.445, -7.474], [-1.91, 1.083, -7.445], [-5.751, 1.128, -7.435], [-3.832, 4.445, -7.477], [-7.7, -2.247, -7.424], [-7.693, -2.221, -5.104], [-1.923, 7.773, -5.104], [-5.77, 1.11, -5.104], [-7.693, 4.442, -5.104], [-1.923, 1.11, -5.104], [-3.846, 4.442, -5.104], [-3.846, -2.221, -5.104], [-5.77, -1.11, -4.318], [-7.693, 2.221, -4.318], [-3.846, 2.221, -4.318], [-5.77, 5.552, -4.318], [-7.693, -4.442, -4.318], [-1.923, 5.552, -4.318], [-1.923, -1.11, -4.318], [-5.77, -1.11, -1.963], [-7.693, 2.221, -1.963], [-3.846, 2.221, -1.963], [-5.77, 5.552, -1.963], [-7.693, -4.442, -1.963], [-1.923, 5.552, -1.963], [-1.923, -1.11, -1.963], [-3.846, 0.0, -1.178], [-5.77, 3.331, -1.178], [-1.923, 3.331, -1.178], [-3.846, 6.662, -1.178], [-5.77, -3.331, -1.178], [-7.693, 0.0, -1.178], [-1.923, 9.993, -1.178], [-3.846, 0.0, 1.178], [-5.77, 3.331, 1.178], [-1.923, 3.331, 1.178], [-3.846, 6.662, 1.178], [-5.77, -3.331, 1.178], [-7.693, 0.0, 1.178], [-1.923, 9.993, 1.178], [-1.923, 1.11, 1.963], [-3.846, 4.442, 1.963], [-7.693, -2.221, 1.963], [-1.923, 7.773, 1.963], [-3.846, -2.221, 1.963], [-5.77, 1.11, 1.963], [-7.693, 4.442, 1.963], [-1.923, 1.11, 4.318], [-3.846, 4.442, 4.318], [-7.693, -2.221, 4.318], [-1.923, 7.773, 4.318], [-3.846, -2.221, 4.318], [-5.77, 1.11, 4.318], [-7.693, 4.442, 4.318], [-7.693, -4.442, 5.104], [-1.923, 5.552, 5.104], [-5.77, -1.11, 5.104], [-7.693, 2.221, 5.104], [-1.923, -1.11, 5.104], [-3.846, 2.221, 5.104], [-5.77, 5.552, 5.104], [-3.851, 2.191, 7.403], [-7.697, -4.397, 7.422], [-1.892, -1.117, 7.426], [-5.75, -1.137, 7.461], [-1.938, 5.539, 7.469], [-5.784, 5.562, 7.564], [-7.71, 2.216, 7.506], [-3.805, -0.016, 8.214], [-1.966, 3.299, 8.225], [-7.684, -0.043, 8.227], [-0.015, 0.071, 8.249], [-5.742, 3.272, 8.263], [-5.826, -3.312, 8.408], [-3.809, 6.683, 8.35], [-3.553, -0.003, 10.556], [-2.274, 3.122, 10.562], [-7.952, -6.112, 10.561], [-5.384, 2.725, 10.522], [-3.555, 7.609, 10.536], [-8.047, 2.064, 10.619], [-7.74, -0.272, 10.563], [-6.811, -3.062, 10.594], [-7.314, 4.714, 10.608], [-4.032, 5.012, 10.626], [-4.188, -2.488, 10.626], [-3.648, 1.799, 12.347], [-1.705, -0.459, 12.372], [-1.672, 7.331, 12.427], [-0.691, 2.347, 12.386], [-6.526, 1.253, 12.433], [-8.416, 3.47, 12.548], [-5.56, 4.073, 12.516], [-2.641, 4.551, 12.544], [-7.444, -1.576, 12.498], [-4.571, 6.728, 12.535], [-4.566, -1.006, 12.541], [-5.486, -3.734, 12.545], [-2.011, 1.231, 13.825], [-2.016, 9.003, 13.878], [-4.893, 0.69, 13.866], [-3.928, 3.443, 13.893], [-7.777, 0.125, 13.899], [-3.289, 0.132, 13.876], [-8.102, 1.785, 13.918], [-5.212, 2.35, 13.893], [-0.417, 0.676, 13.899], [-1.355, 5.674, 13.9], [-2.323, 2.887, 13.888], [-3.287, 7.894, 13.901], [-2.959, -1.536, 13.902], [-6.817, 2.898, 13.916], [-6.177, -0.422, 13.892], [-2.957, 6.23, 13.913], [-6.822, -4.868, 13.915], [-1.04, 3.995, 13.905], [-7.132, -3.21, 13.93], [-5.852, -2.091, 13.945], [-4.239, 5.11, 13.96], [-7.138, 4.571, 13.967], [-5.848, 5.679, 13.964], [-4.243, -2.642, 13.975], [-3.608, 1.787, 15.439], [-1.687, -0.428, 15.443], [-1.686, 7.34, 15.451], [-6.492, 1.235, 15.451], [-0.729, 2.339, 15.452], [-8.422, 3.454, 15.471], [-2.638, 4.565, 15.474], [-7.459, -1.539, 15.466], [-4.57, -0.974, 15.473], [-5.529, 4.004, 15.474], [-4.561, 6.79, 15.479], [-5.536, -3.759, 15.486], [-7.136, 4.566, 16.97], [-6.174, -0.428, 16.962], [-7.136, -3.205, 16.966], [-0.406, 0.681, 16.96], [-3.285, 7.899, 16.96], [-8.097, 1.789, 16.957], [-1.364, 5.677, 16.963], [-2.327, 2.899, 16.955], [-3.287, 0.126, 16.959], [-4.248, -2.649, 16.968], [-4.247, 5.119, 16.97], [-5.212, 2.343, 16.957], [-5.852, 5.676, 16.969], [-4.89, 0.681, 16.961], [-5.853, -2.092, 16.972], [-6.818, -4.872, 16.97], [-2.007, 9.008, 16.96], [-6.816, 2.899, 16.966], [-7.777, 0.126, 16.964], [-1.046, 4.01, 16.967], [-2.007, 1.235, 16.954], [-2.966, -1.538, 16.968], [-2.966, 6.231, 16.972], [-3.928, 3.453, 16.963], [-5.533, -3.758, 18.486], [-6.493, 1.232, 18.485], [-7.457, -1.541, 18.488], [-0.726, 2.346, 18.484], [-1.685, -0.428, 18.48], [-8.422, 3.453, 18.486], [-1.688, 7.344, 18.488], [-2.645, 4.566, 18.489], [-3.606, 1.79, 18.479], [-4.569, -0.984, 18.487], [-4.571, 6.788, 18.491], [-5.53, 4.01, 18.48], [-7.136, 4.566, 19.999], [-6.174, -0.431, 20.014], [-7.136, -3.204, 20.01], [-0.405, 0.68, 20.009], [-3.288, 7.898, 20.012], [-8.098, 1.789, 20.004], [-1.365, 5.677, 20.018], [-2.326, 2.9, 20.007], [-3.287, 0.124, 20.011], [-4.249, -2.648, 20.008], [-4.246, 5.123, 20.01], [-5.21, 2.343, 19.998], [-5.852, 5.679, 20.0], [-4.89, 0.679, 20.004], [-5.854, -2.093, 20.01], [-6.817, -4.871, 20.001], [-2.009, 9.007, 20.009], [-6.816, 2.9, 19.998], [-7.778, 0.124, 20.01], [-1.045, 4.012, 20.012], [-2.006, 1.234, 20.007], [-2.968, -1.539, 20.013], [-2.966, 6.233, 20.011], [-3.927, 3.454, 20.002]]}}, {"contact_face": "(0001)", "contact_strains_percent": [-2.6, -2.6], "area_angstrom2": 51.3, "formula": "B56Si62V35", "electron_barrier_eV": 0.79, "hole_barrier_eV": 0.33, "interface_energy_J_per_m2": 1.56, "rough_electron_barriers_at_the_semiconductors_upper_and_lower_faces_from_the_field_in_its_middle_eV": [0.72, 0.86], "k_mesh": [4, 4, 1], "largest_force_eV_per_angstrom": 0.084, "relaxation_settled": true, "thickest_mixed_layer_angstrom": 0.0, "contact_atoms": 91, "contact_atoms_over_3.6_angstrom_from_the_semiconductors": 62, "structure_from_the_learned_potential": {"lattice_angstrom": [[7.693, 0.0, 0.0], [-3.846, 6.662, 0.0], [-0.819, 0.16, 36.979]], "species": ["V", "V", "V", "V", "V", "V", "V", "B", "B", "B", "B", "B", "B", "B", "B", "B", "B", "B", "B", "B", "B", "V", "V", "V", "V", "V", "V", "V", "Si", "Si", "Si", "Si", "Si", "Si", "Si", "Si", "Si", "Si", "Si", "Si", "Si", "Si", "Si", "Si", "Si", "Si", "Si", "Si", "Si", "Si", "Si", "Si", "Si", "Si", "Si", "Si", "Si", "Si", "Si", "Si", "Si", "Si", "Si", "Si", "Si", "Si", "Si", "Si", "Si", "Si", "Si", "Si", "Si", "Si", "Si", "Si", "Si", "Si", "Si", "Si", "Si", "Si", "Si", "Si", "Si", "Si", "Si", "Si", "Si", "Si", "V", "V", "V", "V", "V", "V", "V", "B", "B", "B", "B", "B", "B", "B", "B", "B", "B", "B", "B", "B", "B", "V", "V", "V", "V", "V", "V", "V", "B", "B", "B", "B", "B", "B", "B", "B", "B", "B", "B", "B", "B", "B", "V", "V", "V", "V", "V", "V", "V", "B", "B", "B", "B", "B", "B", "B", "B", "B", "B", "B", "B", "B", "B"], "cartesian_positions_angstrom": [[5.759, 3.333, -15.508], [3.01, 2.385, -15.508], [0.262, 1.426, -15.507], [-1.381, 6.187, -15.508], [5.213, 0.471, -15.496], [3.553, 5.237, -15.496], [0.817, 4.291, -15.497], [4.662, 2.061, -13.975], [-2.487, 4.921, -13.973], [-0.282, 3.02, -13.974], [6.312, 1.743, -13.953], [1.913, 1.113, -13.987], [4.105, 3.651, -13.953], [-0.832, 4.608, -13.952], [6.859, 0.151, -13.931], [2.454, 3.974, -13.933], [0.272, 5.877, -13.932], [1.359, 2.706, -13.947], [-3.036, 6.499, -13.946], [3.568, 0.796, -13.946], [1.912, 5.555, -13.89], [5.76, 3.331, -12.576], [3.001, 2.373, -12.552], [0.28, 1.425, -12.549], [-1.388, 6.204, -12.546], [3.586, 5.202, -12.454], [5.228, 0.518, -12.458], [0.772, 4.281, -12.456], [1.933, 1.13, -10.656], [-0.453, 2.902, -10.625], [4.652, 2.266, -10.626], [-2.29, 4.814, -10.624], [7.366, 0.088, -10.54], [0.096, 6.317, -10.544], [2.176, 3.614, -10.548], [-1.91, 3.336, -8.544], [1.929, 1.111, -7.519], [0.024, 6.589, -8.206], [1.984, 3.385, -8.211], [3.779, 6.686, -8.201], [3.917, 4.45, -7.451], [-0.017, 4.382, -7.447], [5.732, 1.165, -7.451], [1.923, 1.11, -5.104], [0.0, 4.442, -5.104], [5.77, 1.11, -5.104], [3.846, 4.442, -5.104], [3.846, 2.221, -4.318], [1.923, 5.552, -4.318], [0.0, 2.221, -4.318], [-1.923, 5.552, -4.318], [3.846, 2.221, -1.963], [1.923, 5.552, -1.963], [0.0, 2.221, -1.963], [-1.923, 5.552, -1.963], [-1.923, 3.331, -1.178], [-3.846, 6.662, -1.178], [1.923, 3.331, -1.178], [0.0, 6.662, -1.178], [-1.923, 3.331, 1.178], [-3.846, 6.662, 1.178], [1.923, 3.331, 1.178], [0.0, 6.662, 1.178], [0.0, 4.442, 1.963], [1.923, 1.11, 1.963], [3.846, 4.442, 1.963], [5.77, 1.11, 1.963], [0.0, 4.442, 4.318], [1.923, 1.11, 4.318], [3.846, 4.442, 4.318], [5.77, 1.11, 4.318], [1.923, 5.552, 5.104], [3.846, 2.221, 5.104], [-1.923, 5.552, 5.104], [0.0, 2.221, 5.104], [0.043, 2.169, 7.442], [-1.999, 5.53, 7.442], [1.932, 5.62, 7.444], [1.892, 3.424, 8.23], [-0.08, 6.593, 8.231], [-1.838, 3.299, 8.226], [3.837, 2.219, 7.589], [-3.854, 6.66, 8.52], [1.176, 1.098, 10.54], [1.789, 3.904, 10.534], [6.124, 0.486, 10.539], [4.192, 5.081, 10.54], [-1.377, 3.148, 10.532], [-0.438, 6.261, 10.536], [3.838, 2.218, 10.594], [-0.008, 4.443, 12.345], [2.715, 5.412, 12.434], [-2.207, 6.318, 12.434], [-0.532, 1.6, 12.435], [4.407, 0.657, 12.483], [4.908, 3.497, 12.48], [2.2, 2.511, 12.48], [-0.008, 0.002, 13.873], [-1.655, 4.759, 13.87], [1.089, 5.712, 13.871], [5.495, 1.913, 13.888], [2.742, 0.944, 13.889], [0.542, 2.859, 13.87], [3.279, 3.812, 13.888], [-0.554, 6.021, 13.88], [1.632, 4.127, 13.879], [-1.101, 3.182, 13.879], [4.381, 5.079, 13.902], [6.042, 0.325, 13.904], [1.094, 1.264, 13.902], [3.839, 2.223, 13.929], [-0.008, 4.443, 15.436], [-2.204, 6.342, 15.442], [2.736, 5.396, 15.443], [-0.554, 1.591, 15.442], [2.186, 2.541, 15.446], [4.39, 0.632, 15.447], [4.941, 3.495, 15.446], [-1.655, 4.761, 16.938], [1.092, 5.713, 16.939], [2.74, 0.954, 16.939], [0.542, 2.858, 16.938], [-0.007, 0.002, 16.937], [5.488, 1.906, 16.939], [3.29, 3.81, 16.939], [-1.105, 3.175, 16.938], [1.641, 4.127, 16.939], [-0.556, 6.03, 16.939], [1.092, 1.271, 16.939], [4.389, 5.079, 16.939], [6.038, 0.32, 16.94], [3.84, 2.223, 16.94], [-0.006, 4.444, 18.459], [2.74, 5.396, 18.461], [4.389, 0.636, 18.462], [2.191, 2.541, 18.459], [-2.205, 6.347, 18.458], [-0.556, 1.588, 18.458], [4.939, 3.492, 18.459], [-1.654, 4.762, 19.978], [1.093, 5.714, 19.982], [2.742, 0.955, 19.98], [0.543, 2.859, 19.98], [-0.006, 0.002, 19.98], [5.489, 1.906, 19.979], [3.29, 3.811, 19.978], [-1.104, 3.176, 19.979], [1.642, 4.128, 19.98], [-0.555, 6.031, 19.98], [1.093, 1.272, 19.977], [4.389, 5.079, 19.98], [6.038, 0.32, 19.98], [3.841, 2.223, 19.98]]}, "structure_relaxed_in_r2scan": {"lattice_angstrom": [[7.693, 0.0, 0.0], [-3.846, 6.662, 0.0], [-0.773, 0.165, 37.174]], "species": ["V", "V", "V", "V", "V", "V", "V", "B", "B", "B", "B", "B", "B", "B", "B", "B", "B", "B", "B", "B", "B", "V", "V", "V", "V", "V", "V", "V", "Si", "Si", "Si", "Si", "Si", "Si", "Si", "Si", "Si", "Si", "Si", "Si", "Si", "Si", "Si", "Si", "Si", "Si", "Si", "Si", "Si", "Si", "Si", "Si", "Si", "Si", "Si", "Si", "Si", "Si", "Si", "Si", "Si", "Si", "Si", "Si", "Si", "Si", "Si", "Si", "Si", "Si", "Si", "Si", "Si", "Si", "Si", "Si", "Si", "Si", "Si", "Si", "Si", "Si", "Si", "Si", "Si", "Si", "Si", "Si", "Si", "Si", "V", "V", "V", "V", "V", "V", "V", "B", "B", "B", "B", "B", "B", "B", "B", "B", "B", "B", "B", "B", "B", "V", "V", "V", "V", "V", "V", "V", "B", "B", "B", "B", "B", "B", "B", "B", "B", "B", "B", "B", "B", "B", "V", "V", "V", "V", "V", "V", "V", "B", "B", "B", "B", "B", "B", "B", "B", "B", "B", "B", "B", "B", "B"], "cartesian_positions_angstrom": [[5.735, 3.337, -15.58], [2.983, 2.386, -15.581], [0.241, 1.432, -15.581], [-1.412, 6.192, -15.582], [5.192, 0.477, -15.569], [3.532, 5.239, -15.569], [0.786, 4.293, -15.564], [4.635, 2.064, -14.048], [-2.512, 4.925, -14.034], [-0.31, 3.022, -14.035], [6.285, 1.74, -14.016], [1.884, 1.117, -14.054], [4.078, 3.657, -14.02], [-0.856, 4.611, -14.014], [6.833, 0.153, -13.987], [2.427, 3.98, -14.004], [0.247, 5.879, -13.998], [1.332, 2.71, -14.02], [-3.065, 6.502, -14.011], [3.54, 0.797, -14.02], [1.886, 5.558, -13.947], [5.73, 3.328, -12.642], [2.97, 2.387, -12.621], [0.255, 1.428, -12.594], [-1.41, 6.214, -12.602], [3.562, 5.207, -12.476], [5.177, 0.52, -12.505], [0.748, 4.271, -12.488], [1.95, 1.178, -10.699], [-0.515, 2.863, -10.657], [4.607, 2.281, -10.662], [-2.225, 4.811, -10.662], [7.396, 0.091, -10.56], [0.052, 6.305, -10.562], [2.244, 3.688, -10.592], [-1.884, 3.313, -8.516], [1.941, 1.12, -7.509], [0.016, 6.584, -8.217], [2.005, 3.38, -8.241], [3.807, 6.682, -8.211], [3.945, 4.438, -7.452], [-0.006, 4.373, -7.447], [5.739, 1.153, -7.455], [1.923, 1.11, -5.104], [0.0, 4.442, -5.104], [5.77, 1.11, -5.104], [3.846, 4.442, -5.104], [3.846, 2.221, -4.318], [1.923, 5.552, -4.318], [0.0, 2.221, -4.318], [-1.923, 5.552, -4.318], [3.846, 2.221, -1.963], [1.923, 5.552, -1.963], [0.0, 2.221, -1.963], [-1.923, 5.552, -1.963], [-1.923, 3.331, -1.178], [-3.846, 6.662, -1.178], [1.923, 3.331, -1.178], [0.0, 6.662, -1.178], [-1.923, 3.331, 1.178], [-3.846, 6.662, 1.178], [1.923, 3.331, 1.178], [0.0, 6.662, 1.178], [0.0, 4.442, 1.963], [1.923, 1.11, 1.963], [3.846, 4.442, 1.963], [5.77, 1.11, 1.963], [0.0, 4.442, 4.318], [1.923, 1.11, 4.318], [3.846, 4.442, 4.318], [5.77, 1.11, 4.318], [1.923, 5.552, 5.104], [3.846, 2.221, 5.104], [-1.923, 5.552, 5.104], [0.0, 2.221, 5.104], [-0.056, 2.22, 7.424], [-2.004, 5.535, 7.444], [1.849, 5.505, 7.431], [1.828, 3.318, 8.303], [-0.088, 6.587, 8.252], [-1.933, 3.337, 8.312], [3.801, 2.204, 7.562], [-3.951, 6.657, 8.224], [1.61, 1.366, 10.527], [1.635, 3.923, 10.611], [7.176, 0.193, 10.526], [4.11, 4.521, 10.497], [-1.269, 3.275, 10.62], [-0.358, 6.229, 10.583], [3.995, 2.096, 10.687], [0.018, 4.481, 12.441], [2.779, 5.386, 12.485], [-2.19, 6.37, 12.427], [-0.501, 1.64, 12.46], [4.404, 0.662, 12.583], [4.961, 3.468, 12.582], [2.241, 2.553, 12.589], [0.022, 0.018, 13.943], [-1.628, 4.778, 13.931], [1.121, 5.722, 13.947], [5.53, 1.914, 13.975], [2.764, 0.957, 13.975], [0.572, 2.876, 13.952], [3.319, 3.825, 13.984], [-0.53, 6.04, 13.959], [1.667, 4.144, 13.97], [-1.069, 3.193, 13.97], [4.416, 5.097, 13.957], [6.076, 0.331, 13.936], [1.119, 1.279, 13.958], [3.872, 2.229, 14.022], [0.022, 4.456, 15.51], [-2.183, 6.354, 15.515], [2.762, 5.406, 15.52], [-0.52, 1.601, 15.514], [2.219, 2.551, 15.529], [4.423, 0.641, 15.529], [4.969, 3.504, 15.528], [-1.63, 4.771, 17.029], [1.117, 5.722, 17.035], [2.767, 0.964, 17.032], [0.567, 2.868, 17.032], [0.019, 0.012, 17.027], [5.515, 1.914, 17.032], [3.315, 3.82, 17.034], [-1.079, 3.185, 17.028], [1.667, 4.138, 17.032], [-0.532, 6.039, 17.031], [1.119, 1.282, 17.026], [4.414, 5.089, 17.029], [6.065, 0.329, 17.028], [3.867, 2.233, 17.035], [0.022, 4.454, 18.56], [2.765, 5.407, 18.558], [4.415, 0.646, 18.562], [2.215, 2.548, 18.557], [-2.182, 6.357, 18.557], [-0.533, 1.601, 18.558], [4.961, 3.499, 18.558], [-1.633, 4.772, 20.082], [1.115, 5.721, 20.091], [2.765, 0.964, 20.087], [0.564, 2.866, 20.083], [0.017, 0.012, 20.085], [5.511, 1.914, 20.086], [3.312, 3.818, 20.088], [-1.083, 3.186, 20.086], [1.664, 4.136, 20.091], [-0.534, 6.041, 20.089], [1.117, 1.281, 20.083], [4.411, 5.088, 20.087], [6.061, 0.328, 20.092], [3.864, 2.233, 20.089]]}}], "notes_on_the_results": {"notes": ["the search could add or remove atoms at the chemical potentials given, as if from a reservoir, and the interface energy includes what that gained; had the two crystals been their only source, with pure elements left over, the same cells would give 2.78 J/m², or less if those elements reacted in turn"]}, "run_times": ["structure search with the learned potential PET-MAD, 2 runs (153 to 262 atoms): 681 to 1,115 s each on 16 vCPUs (Intel Xeon).", "r²SCAN relaxation in our DFT code, 2 runs (153 to 262 atoms): 188 to 421 s each on 16 vCPUs (Intel Xeon).", "r²SCAN single point in our DFT code (262 atoms): 672 s on 60 vCPUs (AMD EPYC).", "r²SCAN single point in our DFT code (153 atoms): 122 s on 16 vCPUs (AMD EPYC)."]}